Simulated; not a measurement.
{"subject": "InAlP₂ with C on 6.25% of the Al sites (6.8×10²⁰ cm⁻³)", "series": ["Dopants on 6.25% of the Al sites of InAlP₂ (6.8×10²⁰ cm⁻³)", "C on Al in InAlP₂"], "host": {"name": "InAlP₂", "space_group": "P-4m2", "conventional_vectors_ang": {"a": [0.0, -4.016, 0.0], "b": [4.016, 0.0, 0.0], "c": [0.0, 0.0, 5.694]}, "about": "Its lattice was relaxed beforehand in our DFT code, with r²SCAN. It's an ordered model of an alloy whose real crystals are usually disordered.", "conduction_edge_at": "M", "valence_edge_at": "Γ"}, "cell": {"about": "One neutral dopant in a periodic cell with the undoped lattice, so the dopants form an ordered array, all of them substitutional, with no pairs, clusters or compensating defects. It doesn't show whether so much can be dissolved, or how much of it would be active in a real sample. In particular, one neutral dopant can't form a negative DX centre by taking another's electron.", "formula": "In16Al15P32C", "nearest_dopants_apart_ang": 11.4, "vectors_ang": [[0.0, 0.0, -11.388], [8.033, 8.033, 5.694], [8.033, -8.033, -5.694]]}, "structure": {"method": "r²SCAN in VASP 6.6.1 (our patched build), on a k-mesh of 3×3×3, through Γ, with our own optimiser. PBEsol first relaxed 6 starts with no symmetry in a cell of 64 atoms: the dopant on its site, with its neighbours moved out or in, with a bond broken in either of two ways, and shaken. r²SCAN then relaxed the lowest few there, each with the symmetry that it nearly had, and the best once more with no symmetry and a bond stretched. A form with less symmetry is taken only if it's lower by about 0.03 eV. In r²SCAN, a dopant whose valence differs from the replaced atom's began with a moment, and unless one is given lost it, or was lower without it. A hybrid's own relaxation, which wasn't run, might trap a carrier that this leaves free.", "site": "Al site, beside 4 P", "point_group": "m", "keeps_the_site's_symmetry": false, "dopant's_move_ang": 0.7, "bonds_ang": ["P 1.856", "P 1.875", "P 1.875", "P 3.054"], "moment_bohr_magnetons": 1.0, "the_replaced_atom's_bonds_ang": ["P 2.389", "P 2.389", "P 2.389", "P 2.389"], "atoms_near_the_dopant_ang": ["C 0.000 0.000 0.000", "P 1.272 0.000 -1.352", "P -0.443 -1.638 0.797", "P -0.443 1.638 0.797", "P -2.607 0.000 -1.590", "Al 3.453 0.000 -0.285", "In 1.468 -1.986 2.487", "In 1.468 1.986 2.487", "In 1.319 -1.956 -3.111", "In 1.319 1.956 -3.111", "Al -0.563 3.873 -0.416", "Al -0.563 -3.873 -0.416", "In -2.543 -1.885 2.372", "In -2.543 1.885 2.372", "P 3.492 -2.042 0.944", "P 3.492 2.042 0.944"], "other_forms": [{"energy_over_it_eV": 0.24, "site": "Al site, beside 4 P", "point_group": "-42m", "keeps_the_site's_symmetry": true, "dopant's_move_ang": 0.0, "bonds_ang": ["P 2.039", "P 2.039", "P 2.039", "P 2.039"], "moment_bohr_magnetons": 0.82}], "notes": ["Another site or form lies close, and the other methods might prefer it."]}, "lattice_strain": {"method": "r²SCAN in VASP 6.6.1 (our patched build): the doped cell's stress, less the undoped cell's and corrected for the plane waves' cutoff and the forces left on its atoms, over the host's stiffness. This is the strain that would free the cell, to first order, averaged over the dopant's orientations. It includes the free carriers' own effect. The bands below are at the undoped lattice, and the gap's further change is the undoped host's under this strain, in r²SCAN.", "known_error": "Against measured lattices, for 17 dopants in Si, Ge, diamond, GaAs, GaSb and two oxides, the median error in the strain over the dopants' density was 0.25 Å³, or 9%, with every sign right, which passed our check. In those oxides, Nb's in SrTiO₃ was 1% too large, and Sn's in In₂O₃ 37% too small. It has no layered host.", "mean_linear_strain_percent": -0.395, "by_axis_percent": {"across c": -0.405, "along c": -0.375}, "linear_strain_over_the_dopants'_density_ang3": -5.8, "gap's_further_change_eV": -0.022}, "bands": {"method": "Each method is a self-consistent run in VASP 6.6.1 (our patched build) on the structure above, with a Gaussian smearing of 0.08 eV and no spin–orbit coupling. Our own script unfolds its orbitals by projecting them on the host's Bloch states. A doped cell's band edge is where most of the weight of the host's edge state has gone, so the dopant's own states may lie in the gap beyond it. Where the dopant splits degenerate states, an edge or valley is the mean of those that fold onto one k-point of the cell. Changes are from the same cell with no dopant, and an edge's own shift is against the mean potential at the cores of the host's atoms beyond the dopant's neighbours. A share on an atom is that of the weight within all the atoms' spheres. Carriers count as free where over half of their orbital (or 35%, if that gives a whole number of them) lies on the host's few states nearest the edge, or nearly all on its nearest dozen, and the edge itself holds some. Two filled orbitals that share one such state evenly count as one. The plane waves reach 430 eV, with the PAW files Al_GW, C_GW, In_d_GW and P_GW. Levels are from the doped cell's valence edge, and their ranges are over the k-points that were run. The dopant's own are the states with over a quarter of their weight on it, within the energies that were looked at.", "known_error": "Which of a dopant's carriers are bound, and its own levels, weren't checked against measurements, and one dopant in a cell can't be a mixture of charge states. Mo on 6.25% of In₂O₃'s In sites has no free electrons here in HSE06, though measured Mo-doped films have 2 to 5×10²⁰ cm⁻³. In our tests on F in ZnO and Al in Si, a cutoff of 620 eV with finer grids moved the meta-GGAs' change of gap, Fermi level and mass by at most 1%. For Al in 54 atoms of Si, a finer k-mesh moved HSE06's by 3%, 1% and under 1%. The array's shape matters. For 147 dopants in two shapes of cell, scaled to one concentration, r²SCAN's change of gap differed by a median of 0.012 eV (28% of it), and for one in ten by over 0.04 eV, or more than its own size. ", "r²SCAN, a meta-GGA": {"k_mesh": "3×3×3, through Γ", "spin": "It was started with a moment, and the array's moments are all parallel. An edge's level is the two spins' mean.", "outcome": "It gives no free carriers.", "moment_bohr_magnetons": {"cell": 1.0, "in_the_dopant's_sphere": 0.35, "in_its_neighbours'": 0.03}, "undoped_gap_eV": 1.92, "gap_change_eV": 0.038, "conduction_edge": {"shift_eV": 0.091, "weight_kept_percent": 75, "on_the_dopant_percent": 2.2, "split_in_the_minority_spin_between": [{"shift_eV": -0.474, "weight_percent": 13}, {"shift_eV": -0.022, "weight_percent": 12}, {"shift_eV": 0.087, "weight_percent": 37}, {"shift_eV": 0.182, "weight_percent": 26}], "minority_spin_over_majority_eV": 0.024}, "valence_edge": {"shift_eV": 0.054, "weight_kept_percent": 77, "on_the_dopant_percent": 0.9, "split_in_the_majority_spin_between": [{"shift_eV": 0.008, "weight_percent": 47}, {"shift_eV": 0.081, "weight_percent": 30}, {"shift_eV": 0.478, "weight_percent": 10}], "minority_spin_over_majority_eV": 0.034}, "gap_between_the_cell's_filled_and_empty_bands_at_the_k_points_run_eV": 0.854, "next_valleys": [{"band": "conduction", "at": "0.21 of the way from Γ to Z", "from_the_edge_when_undoped_eV": 0.134, "change_eV": 0.029}, {"band": "conduction", "at": "R", "from_the_edge_when_undoped_eV": 0.267, "change_eV": -0.17}], "impurity_bands_in_the_gap": [{"spin": "majority", "mean_eV": 0.33, "range_eV": [0.21, 0.42], "filled_percent": 100, "on_the_dopant_percent": 29, "on_its_neighbours_percent": 25, "can_hold_electrons": 1}, {"spin": "minority", "mean_eV": 1.39, "range_eV": [1.28, 1.45], "filled_percent": 0, "on_the_dopant_percent": 31, "on_its_neighbours_percent": 17, "can_hold_electrons": 1}, {"spin": "majority", "mean_eV": 1.74, "range_eV": [1.56, 1.88], "filled_percent": 0, "on_the_dopant_percent": 13, "on_its_neighbours_percent": 28, "can_hold_electrons": 1}, {"spin": "minority", "mean_eV": 1.89, "range_eV": [1.69, 2.01], "filled_percent": 0, "on_the_dopant_percent": 13, "on_its_neighbours_percent": 24, "can_hold_electrons": 1}], "dopant's_own_levels": [{"shell": "p", "lies": "in the gap", "spin": "majority", "mean_eV": 0.33, "range_eV": [0.26, 0.42], "filled_percent": 100, "on_the_dopant_percent": 29}, {"shell": "p", "lies": "in the gap", "spin": "minority", "mean_eV": 1.39, "range_eV": [1.33, 1.45], "filled_percent": 0, "on_the_dopant_percent": 31}], "energies_looked_at_eV": [-1.2, 4.3], "notes": ["The cell's own gap is narrower than that between these edges, since other states lie between them."]}, "TASK, a meta-GGA made for band gaps": {"k_mesh": "3×3×3, through Γ", "spin": "It was started with a moment, and the array's moments are all parallel. An edge's level is the two spins' mean.", "outcome": "It gives no free carriers.", "moment_bohr_magnetons": {"cell": 1.0, "in_the_dopant's_sphere": 0.38, "in_its_neighbours'": 0.01}, "undoped_gap_eV": 2.321, "gap_change_eV": -0.126, "conduction_edge": {"shift_eV": -0.051, "weight_kept_percent": 91, "on_the_dopant_percent": 0.7, "minority_spin_over_majority_eV": 0.012}, "valence_edge": {"shift_eV": 0.075, "weight_kept_percent": 79, "on_the_dopant_percent": 0.6, "split_in_the_majority_spin_between": [{"shift_eV": 0.018, "weight_percent": 47}, {"shift_eV": 0.117, "weight_percent": 31}, {"shift_eV": 0.622, "weight_percent": 8}], "minority_spin_over_majority_eV": 0.035}, "gap_between_the_cell's_filled_and_empty_bands_at_the_k_points_run_eV": 0.914, "next_valleys": [{"band": "conduction", "at": "0.21 of the way from Γ to Z", "from_the_edge_when_undoped_eV": 0.366, "change_eV": 0.127}, {"band": "conduction", "at": "R", "from_the_edge_when_undoped_eV": 0.37, "change_eV": -0.027}], "impurity_bands_in_the_gap": [{"spin": "majority", "mean_eV": 0.46, "range_eV": [0.34, 0.55], "filled_percent": 100, "on_the_dopant_percent": 32, "on_its_neighbours_percent": 26, "can_hold_electrons": 1}, {"spin": "minority", "mean_eV": 1.57, "range_eV": [1.46, 1.64], "filled_percent": 0, "on_the_dopant_percent": 35, "on_its_neighbours_percent": 20, "can_hold_electrons": 1}], "dopant's_own_levels": [{"shell": "p", "lies": "in the gap", "spin": "majority", "mean_eV": 0.46, "range_eV": [0.39, 0.55], "filled_percent": 100, "on_the_dopant_percent": 32}, {"shell": "p", "lies": "in the gap", "spin": "minority", "mean_eV": 1.57, "range_eV": [1.51, 1.64], "filled_percent": 0, "on_the_dopant_percent": 35}], "energies_looked_at_eV": [-1.2, 5.0], "notes": ["The cell's own gap is narrower than that between these edges, since other states lie between them.", "This method puts another state lowest at the conduction edge's k-point than the others do, so its edge and its change of gap are that state's."]}, "LAK, a meta-GGA made for gaps and bonding": {"k_mesh": "3×3×3, through Γ", "spin": "It was started with a moment, and the array's moments are all parallel. An edge's level is the two spins' mean.", "outcome": "It gives no free carriers.", "moment_bohr_magnetons": {"cell": 1.0, "in_the_dopant's_sphere": 0.36, "in_its_neighbours'": 0.01}, "undoped_gap_eV": 2.325, "gap_change_eV": 0.001, "conduction_edge": {"shift_eV": 0.075, "weight_kept_percent": 78, "on_the_dopant_percent": 1.9, "split_in_the_minority_spin_between": [{"shift_eV": -0.667, "weight_percent": 8}, {"shift_eV": -0.043, "weight_percent": 9}, {"shift_eV": 0.082, "weight_percent": 40}, {"shift_eV": 0.132, "weight_percent": 29}, {"shift_eV": 0.335, "weight_percent": 8}], "minority_spin_over_majority_eV": 0.022}, "valence_edge": {"shift_eV": 0.074, "weight_kept_percent": 77, "on_the_dopant_percent": 0.6, "split_in_the_majority_spin_between": [{"shift_eV": 0.015, "weight_percent": 47}, {"shift_eV": 0.129, "weight_percent": 30}, {"shift_eV": 0.559, "weight_percent": 8}], "minority_spin_over_majority_eV": 0.028}, "gap_between_the_cell's_filled_and_empty_bands_at_the_k_points_run_eV": 0.982, "next_valleys": [{"band": "conduction", "at": "0.21 of the way from Γ to Z", "from_the_edge_when_undoped_eV": 0.137, "change_eV": 0.035}, {"band": "conduction", "at": "R", "from_the_edge_when_undoped_eV": 0.323, "change_eV": -0.202}], "impurity_bands_in_the_gap": [{"spin": "majority", "mean_eV": 0.41, "range_eV": [0.3, 0.49], "filled_percent": 100, "on_the_dopant_percent": 31, "on_its_neighbours_percent": 26, "can_hold_electrons": 1}, {"spin": "minority", "mean_eV": 1.57, "range_eV": [1.47, 1.63], "filled_percent": 0, "on_the_dopant_percent": 35, "on_its_neighbours_percent": 18, "can_hold_electrons": 1}, {"spin": "majority", "mean_eV": 2.03, "range_eV": [1.85, 2.16], "filled_percent": 0, "on_the_dopant_percent": 13, "on_its_neighbours_percent": 30, "can_hold_electrons": 1}, {"spin": "minority", "mean_eV": 2.17, "range_eV": [1.97, 2.31], "filled_percent": 0, "on_the_dopant_percent": 14, "on_its_neighbours_percent": 26, "can_hold_electrons": 1}], "dopant's_own_levels": [{"shell": "p", "lies": "in the gap", "spin": "majority", "mean_eV": 0.41, "range_eV": [0.35, 0.49], "filled_percent": 100, "on_the_dopant_percent": 31}, {"shell": "p", "lies": "in the gap", "spin": "minority", "mean_eV": 1.57, "range_eV": [1.52, 1.63], "filled_percent": 0, "on_the_dopant_percent": 35}], "energies_looked_at_eV": [-1.2, 4.6], "notes": ["The cell's own gap is narrower than that between these edges, since other states lie between them."]}, "no_result": {"HSE06": "It wasn't run in this cell."}, "agreement": "The methods agree on the number of free carriers. At the undoped lattice the gap widens in r²SCAN, and narrows in TASK, and changes by no more than 0.01 eV in LAK."}, "run_times": ["PBEsol relaxation of a doped cell in VASP, 6 runs (64 atoms): 272 to 576 s each on 8 vCPUs (AMD EPYC, Intel Xeon).", "r²SCAN relaxation of a doped cell in VASP, 3 runs (64 atoms): 2,385 to 5,010 s each on 32 vCPUs (AMD EPYC, Intel Xeon).", "r²SCAN bands of the doped cell in VASP (64 atoms): 1,804 s on 32 vCPUs (Intel Xeon).", "r²SCAN bands of the undoped cell in VASP (64 atoms): 936 s on 32 vCPUs (Intel Xeon).", "TASK bands of the doped cell in VASP (64 atoms): 2,091 s on 32 vCPUs (AMD EPYC).", "TASK bands of the undoped cell in VASP (64 atoms): 1,315 s on 32 vCPUs (AMD EPYC).", "LAK bands of the doped cell in VASP (64 atoms): 2,828 s on 32 vCPUs (AMD EPYC).", "LAK bands of the undoped cell in VASP (64 atoms): 1,003 s on 32 vCPUs (AMD EPYC).", "r²SCAN stress of the doped cell in VASP (64 atoms): 3,953 s on 32 vCPUs (Intel Xeon).", "r²SCAN stress of the undoped cell in VASP (64 atoms): 950 s on 32 vCPUs (AMD EPYC)."]}